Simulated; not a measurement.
{"formula": "InVO4", "space_group": "Cmcm", "property": "core-level binding energy in X-ray photoemission", "of": {"line": "V 2p3/2"}, "method": {"name": "HSE06 without the valence electrons' spin–orbit coupling, with a core electron taken out of one atom in a supercell of 48 atoms, and the valence electrons relaxed (ΔSCF)", "program": "dft", "known_error": "In our tests without moments, this calculation in HSE06 put 15 measured lines of elements past Ti too low by 0.4 to 2.8 eV, so only differences between one element's crystals should be set against measurements."}, "notes": ["The hole leaves the supercell charged. The DFT code adds 0.62 eV for its periodic images, with the electrons' permittivity of 3.8 to 4.0 that it gives in r²SCAN.", "Counted from the valence band's top, an energy tells as much of that top as of the atom's charge, and a spectrum that is counted from the Fermi level would lie higher.", "The energies are the calculation's own, with no measured line to set their scale. In the supercell, the DFT code's search for a lower state of the electrons was off. Satellites, vibrations and surfaces are left out.", "The remaining notes are on the crystal's structure and ground state.", "In our tests on thirteen oxides of pentavalent V, the gap in r²SCAN was from 13% narrower than the measured one to 30% wider, and more often wider."], "structure": {"cell": {"a": 5.745, "b": 8.523, "c": 6.645}, "sites": [["In", "4a", 0, 0, 0], ["V", "4c", 0, 0.3599, 0.25], ["O", "8f", 0, 0.248, 0.0458], ["O", "8g", 0.2431, 0.9752, 0.25]], "relaxed_in": "r²SCAN", "starting_structure": "a measured one from the Crystallography Open Database"}, "values": {"binding_energy_from_the_valence_band_top_eV": 513.88, "counted_from": "the valence band's top"}, "ground_state": {"method": "r²SCAN", "program": "dft", "energy_above_hull_meV_per_atom": 0, "magnetic_order": "none"}, "notes_on_the_results": {"notes": ["The same calculation in plain r²SCAN gives 516.98 eV. Part of that difference is the core's own, and alike in all of the element's crystals."]}, "run_times": {"this_property": ["HSE06 single point (12 atoms, 36 k-points): 12 s on 16 vCPUs (AMD EPYC).", "r²SCAN DFPT permittivity and Born charges with their ground state (12 atoms, 60 k-points, further k-points of its own for the field's response): 8 s on 16 vCPUs (AMD EPYC).", "pydefect, image-charge correction: 2 s on 4 vCPUs (Intel Xeon).", "HSE06 ΔSCF core-level binding energy from a ground state and a spin-polarised core-hole run (48 atoms, 9 k-points): 10 min on 16 vCPUs (AMD EPYC).", "r²SCAN single point (12 atoms, 36 k-points): 5 s on 4 vCPUs (AMD EPYC).", "r²SCAN ΔSCF core-level binding energy from a ground state and a spin-polarised core-hole run (48 atoms, 9 k-points): 47 s on 16 vCPUs (AMD EPYC).", "Together these used 3.0 vCPU-hours."]}}